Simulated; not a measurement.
{"material": "amorphous Al₀.₇Ta₀.₃O₁.₈ on 4H-SiC", "family": "amorphous insulators on GaN and silicon carbide", "design": {"channel": "4H-SiC", "host": "Al", "guest": "Ta", "share": 0.3, "nitrogen": 0}, "what": "one periodic stack of amorphous Al₀.₇Ta₀.₃O₁.₈ and 4H-SiC(0001), with two interfaces", "formula": "Al28Ta12C120H24O84Si120", "method": "Quenched from the melt with the learned potential PET-MAD, and partly relaxed in r²SCAN with the channel's inner planes held. The barriers use this stack's line-up, HSE06 edges for the channel, and dielectric-dependent PBE0 edges for the vibrating glass. The channel is two mirrored halves, whose backs are capped with hydrogen and face each other across a gap.", "check_against_measurements": {"summary": "Barriers for holes were compared with 18 photoemission values from three groups, mostly of simple oxides on GaN. A change of insulator within one group's values was 0.63 eV off, against 1.03 eV for predicting no change, but among the metal oxides alone it was hardly better than predicting no change. Barriers for electrons failed the same check (1.6 eV off, no better than no change), and oxynitrides, the interface's own dipole and the other properties are unchecked.", "properties": {"barrier for holes": {"bar": "missed, with an error in a change of 0.63 eV, where 0.5 was allowed and predicting no change gives 1.03", "least_change_taken_as_resolved": "0.65 eV"}}, "failed": {"barrier for electrons": "an error in a change of 1.63 eV, against a bar of 0.50 and 1.60 for predicting no change"}}, "known_limit": "Against 12 measured cases on GaN and SiC, ten of this method's conduction edges were within about 0.8 eV, as often high as low. MgO's was about 3 eV too low, and that of an oxide of Al and Ti 1.5 eV too high. So a change in the barrier for electrons between insulators was no better than predicting none.", "caveats": ["By our own rule, a cell is partly crystallised if its cations' strongest Bragg peak is over half a perfect crystal's. Glassy ones have 0.15 to 0.4 of it, and some lie between.", "The hybrid's gaps of these glasses can miss those of real films by about 2 eV either way. Silica's is 9.9 eV against a measured 8.9 (Afanas'ev and Stesmans, 2000), and MgO's barriers on GaN are 2.3 eV for holes and 0.1 for electrons, against a measured 1.2 and 2.8 (Supardan and colleagues, 2019)."], "against_photoemission": "This very pair wasn't compared. In the check's Al₂O₃ on 4H-SiC, the insulator's conduction edge over the channel's valence edge is 0.82 eV below one group's measured value, and the barrier for holes is 0.71 eV above one group's measured value. This design may miss by another amount.", "quench_ps": 13.8, "partly_crystallised": false, "strongest_bragg_peak_of_the_cations": 0.222, "barriers_ev": {"electrons": 0.229, "holes": 3.277}, "r2scan_gap_at_one_k_point_ev": 2.124, "largest_force_left_ev_angstrom": 0.102, "structure_from_learned_potential": {"lattice_angstrom": [[9.228, 5.328, 0.0], [-9.228, 5.328, 0.0], [0.0, 0.0, 45.621]], "sites_fractional": [["Si", 0.9977, 0.5052, 0.601], ["Si", 0.1698, 0.84, 0.6026], ["Si", 0.9975, 0.0024, 0.5999], ["Si", 0.1584, 0.333, 0.6003], ["Si", 0.3343, 0.6709, 0.6009], ["Si", 0.3318, 0.1767, 0.6003], ["Si", 0.4982, 0.5044, 0.6011], ["Si", 0.6662, 0.8363, 0.6005], ["Si", 0.5028, 0.0055, 0.6021], ["Si", 0.6658, 0.3401, 0.6001], ["Si", 0.8343, 0.6731, 0.5993], ["Si", 0.8288, 0.1686, 0.6013], ["C", 0.1679, 0.6713, 0.588], ["C", 0.3354, 0.0068, 0.5883], ["C", 0.1615, 0.1684, 0.5862], ["C", 0.3295, 0.5007, 0.5877], ["C", 0.5004, 0.8368, 0.5871], ["C", 0.4999, 0.34, 0.5865], ["C", 0.6658, 0.6703, 0.5868], ["C", 0.8308, 0.0027, 0.5868], ["C", 0.666, 0.1715, 0.5871], ["C", 0.8334, 0.5065, 0.5859], ["C", 0.002, 0.838, 0.587], ["C", 0.9943, 0.3358, 0.5869], ["Si", 0.167, 0.6676, 0.5462], ["Si", 0.3339, 0.0011, 0.5464], ["Si", 0.1655, 0.1667, 0.5453], ["Si", 0.3325, 0.4998, 0.5459], ["Si", 0.5001, 0.834, 0.5457], ["Si", 0.5001, 0.3347, 0.5455], ["Si", 0.6663, 0.6669, 0.5454], ["Si", 0.8327, 0.0005, 0.5455], ["Si", 0.6666, 0.1674, 0.5458], ["Si", 0.8334, 0.501, 0.5453], ["Si", 0.0008, 0.8341, 0.5456], ["Si", 0.9985, 0.3335, 0.5457], ["C", 0.1667, 0.5, 0.5318], ["C", 0.3333, 0.8333, 0.5318], ["C", 0.1667, 1.0, 0.5318], ["C", 0.3333, 0.3333, 0.5318], ["C", 0.5, 0.6667, 0.5318], ["C", 0.5, 0.1667, 0.5318], ["C", 0.6667, 0.5, 0.5318], ["C", 0.8333, 0.8333, 0.5318], ["C", 0.6667, 1.0, 0.5318], ["C", 0.8333, 0.3333, 0.5318], ["C", 0.0, 0.6667, 0.5318], ["C", 0.0, 0.1667, 0.5318], ["Si", 0.1667, 0.5, 0.4903], ["Si", 0.3333, 0.8333, 0.4903], ["Si", 0.1667, 1.0, 0.4903], ["Si", 0.3333, 0.3333, 0.4903], ["Si", 0.5, 0.6667, 0.4903], ["Si", 0.5, 0.1667, 0.4903], ["Si", 0.6667, 0.5, 0.4903], ["Si", 0.8333, 0.8333, 0.4903], ["Si", 0.6667, 1.0, 0.4903], ["Si", 0.8333, 0.3333, 0.4903], ["Si", 0.0, 0.6667, 0.4903], ["Si", 0.0, 0.1667, 0.4903], ["C", 0.1667, 0.6667, 0.4765], ["C", 0.3333, 0.0, 0.4765], ["C", 0.1667, 0.1667, 0.4765], ["C", 0.3333, 0.5, 0.4765], ["C", 0.5, 0.8333, 0.4765], ["C", 0.5, 0.3333, 0.4765], ["C", 0.6667, 0.6667, 0.4765], ["C", 0.8333, 0.0, 0.4765], ["C", 0.6667, 0.1667, 0.4765], ["C", 0.8333, 0.5, 0.4765], ["C", 0.0, 0.8333, 0.4765], ["C", 0.0, 0.3333, 0.4765], ["Si", 0.1667, 0.6667, 0.4351], ["Si", 0.3333, 0.0, 0.4351], ["Si", 0.1667, 0.1667, 0.4351], ["Si", 0.3333, 0.5, 0.4351], ["Si", 0.5, 0.8333, 0.4351], ["Si", 0.5, 0.3333, 0.4351], ["Si", 0.6667, 0.6667, 0.4351], ["Si", 0.8333, 0.0, 0.4351], ["Si", 0.6667, 0.1667, 0.4351], ["Si", 0.8333, 0.5, 0.4351], ["Si", 0.0, 0.8333, 0.4351], ["Si", 0.0, 0.3333, 0.4351], ["C", 1.0, 0.5, 0.4214], ["C", 0.1667, 0.8333, 0.4214], ["C", 0.0, 0.0, 0.4214], ["C", 0.1667, 0.3333, 0.4214], ["C", 0.3333, 0.6667, 0.4214], ["C", 0.3333, 0.1667, 0.4214], ["C", 0.5, 0.5, 0.4214], ["C", 0.6667, 0.8333, 0.4214], ["C", 0.5, 1.0, 0.4214], ["C", 0.6667, 0.3333, 0.4214], ["C", 0.8333, 0.6667, 0.4214], ["C", 0.8333, 0.1667, 0.4214], ["Si", 1.0, 0.5, 0.3799], ["Si", 0.1667, 0.8333, 0.3799], ["Si", 0.0, 0.0, 0.3799], ["Si", 0.1667, 0.3333, 0.3799], ["Si", 0.3333, 0.6667, 0.3799], ["Si", 0.3333, 0.1667, 0.3799], ["Si", 0.5, 0.5, 0.3799], ["Si", 0.6667, 0.8333, 0.3799], ["Si", 0.5, 1.0, 0.3799], ["Si", 0.6667, 0.3333, 0.3799], ["Si", 0.8333, 0.6667, 0.3799], ["Si", 0.8333, 0.1667, 0.3799], ["C", 0.1667, 0.6667, 0.3661], ["C", 0.3333, 0.0, 0.3661], ["C", 0.1667, 0.1667, 0.3661], ["C", 0.3333, 0.5, 0.3661], ["C", 0.5, 0.8333, 0.3661], ["C", 0.5, 0.3333, 0.3661], ["C", 0.6667, 0.6667, 0.3661], ["C", 0.8333, 0.0, 0.3661], ["C", 0.6667, 0.1667, 0.3661], ["C", 0.8333, 0.5, 0.3661], ["C", 0.0, 0.8333, 0.3661], ["C", 0.0, 0.3333, 0.3661], ["H", 0.1667, 0.6667, 0.3427], ["H", 0.3333, 0.0, 0.3427], ["H", 0.1667, 0.1667, 0.3427], ["H", 0.3333, 0.5, 0.3427], ["H", 0.5, 0.8333, 0.3427], ["H", 0.5, 0.3333, 0.3427], ["H", 0.6667, 0.6667, 0.3427], ["H", 0.8333, 0.0, 0.3427], ["H", 0.6667, 0.1667, 0.3427], ["H", 0.8333, 0.5, 0.3427], ["H", 0.0, 0.8333, 0.3427], ["H", 0.0, 0.3333, 0.3427], ["Si", 0.0016, 0.5002, 0.0], ["Si", 0.1734, 0.8381, 0.0008], ["Si", 0.0034, 0.0018, 0.0012], ["Si", 0.1718, 0.3327, 0.9994], ["Si", 0.3329, 0.6656, 1.0], ["Si", 0.339, 0.1699, 0.9996], ["Si", 0.5023, 0.5024, 0.9991], ["Si", 0.6708, 0.8368, 0.9982], ["Si", 0.5035, 0.0026, 0.9997], ["Si", 0.6674, 0.3362, 0.0005], ["Si", 0.8433, 0.6699, 0.9971], ["Si", 0.8382, 0.1688, 0.9996], ["C", 0.1674, 0.6673, 0.0137], ["C", 0.3387, 0.0047, 0.0141], ["C", 0.1713, 0.168, 0.0138], ["C", 0.3349, 0.4998, 0.0141], ["C", 0.5022, 0.8339, 0.0129], ["C", 0.5012, 0.3357, 0.014], ["C", 0.6732, 0.6692, 0.0113], ["C", 0.8359, 0.0014, 0.014], ["C", 0.6708, 0.1695, 0.0134], ["C", 0.8361, 0.5024, 0.0132], ["C", 0.0028, 0.8344, 0.0138], ["C", 0.0053, 0.3351, 0.0129], ["Si", 0.1666, 0.6665, 0.0551], ["Si", 0.3344, 0.0012, 0.0552], ["Si", 0.1679, 0.1672, 0.0552], ["Si", 0.3334, 0.4997, 0.0551], ["Si", 0.5006, 0.8334, 0.0546], ["Si", 0.4997, 0.3336, 0.0551], ["Si", 0.6683, 0.6673, 0.054], ["Si", 0.8332, 0.9999, 0.0551], ["Si", 0.6673, 0.167, 0.0549], ["Si", 0.8338, 0.501, 0.0548], ["Si", 0.9996, 0.8328, 0.055], ["Si", 0.0012, 0.3337, 0.0548], ["C", 0.1667, 0.5, 0.0689], ["C", 0.3333, 0.8333, 0.0689], ["C", 0.1667, 1.0, 0.0689], ["C", 0.3333, 0.3333, 0.0689], ["C", 0.5, 0.6667, 0.0689], ["C", 0.5, 0.1667, 0.0689], ["C", 0.6667, 0.5, 0.0689], ["C", 0.8333, 0.8333, 0.0689], ["C", 0.6667, 1.0, 0.0689], ["C", 0.8333, 0.3333, 0.0689], ["C", 0.0, 0.6667, 0.0689], ["C", 0.0, 0.1667, 0.0689], ["Si", 0.1667, 0.5, 0.1104], ["Si", 0.3333, 0.8333, 0.1104], ["Si", 0.1667, 1.0, 0.1104], ["Si", 0.3333, 0.3333, 0.1104], ["Si", 0.5, 0.6667, 0.1104], ["Si", 0.5, 0.1667, 0.1104], ["Si", 0.6667, 0.5, 0.1104], ["Si", 0.8333, 0.8333, 0.1104], ["Si", 0.6667, 1.0, 0.1104], ["Si", 0.8333, 0.3333, 0.1104], ["Si", 0.0, 0.6667, 0.1104], ["Si", 0.0, 0.1667, 0.1104], ["C", 0.1667, 0.6667, 0.1242], ["C", 0.3333, 0.0, 0.1242], ["C", 0.1667, 0.1667, 0.1242], ["C", 0.3333, 0.5, 0.1242], ["C", 0.5, 0.8333, 0.1242], ["C", 0.5, 0.3333, 0.1242], ["C", 0.6667, 0.6667, 0.1242], ["C", 0.8333, 0.0, 0.1242], ["C", 0.6667, 0.1667, 0.1242], ["C", 0.8333, 0.5, 0.1242], ["C", 0.0, 0.8333, 0.1242], ["C", 0.0, 0.3333, 0.1242], ["Si", 0.1667, 0.6667, 0.1656], ["Si", 0.3333, 0.0, 0.1656], ["Si", 0.1667, 0.1667, 0.1656], ["Si", 0.3333, 0.5, 0.1656], ["Si", 0.5, 0.8333, 0.1656], ["Si", 0.5, 0.3333, 0.1656], ["Si", 0.6667, 0.6667, 0.1656], ["Si", 0.8333, 0.0, 0.1656], ["Si", 0.6667, 0.1667, 0.1656], ["Si", 0.8333, 0.5, 0.1656], ["Si", 0.0, 0.8333, 0.1656], ["Si", 0.0, 0.3333, 0.1656], ["C", 1.0, 0.5, 0.1793], ["C", 0.1667, 0.8333, 0.1793], ["C", 0.0, 0.0, 0.1793], ["C", 0.1667, 0.3333, 0.1793], ["C", 0.3333, 0.6667, 0.1793], ["C", 0.3333, 0.1667, 0.1793], ["C", 0.5, 0.5, 0.1793], ["C", 0.6667, 0.8333, 0.1793], ["C", 0.5, 1.0, 0.1793], ["C", 0.6667, 0.3333, 0.1793], ["C", 0.8333, 0.6667, 0.1793], ["C", 0.8333, 0.1667, 0.1793], ["Si", 1.0, 0.5, 0.2208], ["Si", 0.1667, 0.8333, 0.2208], ["Si", 0.0, 0.0, 0.2208], ["Si", 0.1667, 0.3333, 0.2208], ["Si", 0.3333, 0.6667, 0.2208], ["Si", 0.3333, 0.1667, 0.2208], ["Si", 0.5, 0.5, 0.2208], ["Si", 0.6667, 0.8333, 0.2208], ["Si", 0.5, 1.0, 0.2208], ["Si", 0.6667, 0.3333, 0.2208], ["Si", 0.8333, 0.6667, 0.2208], ["Si", 0.8333, 0.1667, 0.2208], ["C", 0.1667, 0.6667, 0.2346], ["C", 0.3333, 0.0, 0.2346], ["C", 0.1667, 0.1667, 0.2346], ["C", 0.3333, 0.5, 0.2346], ["C", 0.5, 0.8333, 0.2346], ["C", 0.5, 0.3333, 0.2346], ["C", 0.6667, 0.6667, 0.2346], ["C", 0.8333, 0.0, 0.2346], ["C", 0.6667, 0.1667, 0.2346], ["C", 0.8333, 0.5, 0.2346], ["C", 0.0, 0.8333, 0.2346], ["C", 0.0, 0.3333, 0.2346], ["H", 0.1667, 0.6667, 0.258], ["H", 0.3333, 0.0, 0.258], ["H", 0.1667, 0.1667, 0.258], ["H", 0.3333, 0.5, 0.258], ["H", 0.5, 0.8333, 0.258], ["H", 0.5, 0.3333, 0.258], ["H", 0.6667, 0.6667, 0.258], ["H", 0.8333, 0.0, 0.258], ["H", 0.6667, 0.1667, 0.258], ["H", 0.8333, 0.5, 0.258], ["H", 0.0, 0.8333, 0.258], ["H", 0.0, 0.3333, 0.258], ["Al", 0.5154, 0.2565, 0.9383], ["Al", 0.6217, 0.6721, 0.8442], ["O", 0.4878, 0.4773, 0.7414], ["O", 0.8407, 0.0075, 0.6808], ["O", 0.2355, 0.6782, 0.8627], ["O", 0.6535, 0.3373, 0.727], ["O", 0.275, 0.4105, 0.8602], ["O", 0.679, 0.68, 0.6848], ["O", 0.1817, 0.849, 0.9658], ["O", 0.0992, 0.548, 0.7772], ["Al", 0.4366, 0.0823, 0.8716], ["Al", 0.3538, 0.3752, 0.8932], ["O", 0.7011, 0.991, 0.8111], ["O", 0.8075, 0.5752, 0.8982], ["O", 0.2046, 0.2406, 0.8092], ["O", 0.5217, 0.176, 0.7856], ["O", 0.8914, 0.0164, 0.9131], ["O", 0.3194, 0.6446, 0.9647], ["O", 0.4991, 0.5318, 0.6369], ["Ta", 0.4232, 0.8715, 0.7213], ["O", 0.4862, 0.7109, 0.8554], ["Al", 0.2136, 0.776, 0.8926], ["O", 0.0595, 0.6857, 0.9166], ["O", 0.6973, 0.3229, 0.9161], ["O", 0.3724, 0.685, 0.7423], ["O", 0.2836, 0.1691, 0.7556], ["Ta", 0.7585, 0.0181, 0.7721], ["O", 0.2628, 0.8062, 0.6973], ["O", 0.3803, 0.7427, 0.8047], ["Ta", 0.8819, 0.9992, 0.8738], ["Al", 0.1942, 0.0615, 0.887], ["O", 0.8372, 0.6772, 0.6365], ["O", 0.9809, 0.5094, 0.6362], ["O", 0.1264, 0.321, 0.6355], ["O", 0.7679, 0.8118, 0.8638], ["O", 0.9841, 0.4878, 0.9638], ["Al", 0.0413, 0.8166, 0.9428], ["O", 0.1103, 0.9656, 0.9194], ["O", 0.2464, 0.9368, 0.8737], ["O", 0.291, 0.8496, 0.7585], ["Ta", 0.6541, 0.4225, 0.8809], ["O", 0.6555, 0.3449, 0.9652], ["O", 0.3359, 0.0767, 0.681], ["O", 0.9522, 0.3123, 0.6896], ["O", 0.609, 0.9812, 0.7476], ["Ta", 0.6475, 0.5066, 0.7151], ["O", 0.6708, 0.8295, 0.6374], ["O", 0.4893, 0.985, 0.8463], ["Al", 0.359, 0.522, 0.73], ["O", 0.2111, 0.2153, 0.9078], ["O", 0.5, 0.3737, 0.9112], ["O", 0.3417, 0.52, 0.9105], ["Al", 0.5104, 0.1915, 0.7011], ["O", 0.793, 0.5009, 0.7813], ["O", 0.5395, 0.8652, 0.6865], ["O", 0.6677, 0.0458, 0.9164], ["O", 0.1896, 0.3256, 0.9622], ["Ta", 0.6577, 0.3634, 0.8048], ["Al", 0.8288, 0.5094, 0.6503], ["Al", 0.6767, 0.1066, 0.8362], ["O", 0.5237, 0.0056, 0.6371], ["O", 0.8774, 0.6781, 0.9605], ["Al", 0.9582, 0.5768, 0.7617], ["O", 0.6636, 0.1758, 0.688], ["O", 0.4869, 0.3449, 0.689], ["O", 0.0666, 0.0468, 0.857], ["Al", 0.2778, 0.6947, 0.7751], ["O", 0.2359, 0.9986, 0.8057], ["O", 0.4683, 0.3845, 0.8036], ["Ta", 0.4918, 0.6696, 0.663], ["O", 0.8084, 0.1246, 0.8644], ["O", 0.1615, 0.2131, 0.6852], ["O", 0.6356, 0.2219, 0.868], ["O", 0.7845, 0.6425, 0.7401], ["O", 0.9182, 0.2007, 0.7648], ["O", 0.9451, 0.9406, 0.8009], ["Al", 0.3176, 0.3228, 0.7757], ["Al", 0.7578, 0.2123, 0.8965], ["O", 0.2202, 0.3973, 0.7544], ["Ta", 0.8969, 0.4934, 0.9285], ["Al", 0.3377, 0.5077, 0.949], ["Al", 0.3514, 0.3362, 0.8359], ["O", 0.5033, 0.0117, 0.9645], ["O", 0.8212, 0.1513, 0.6379], ["Al", 0.3276, 0.5882, 0.876], ["O", 0.7506, 0.2603, 0.8139], ["O", 0.4414, 0.0994, 0.9124], ["Al", 0.1669, 0.1394, 0.944], ["O", 0.9403, 0.4411, 0.7358], ["O", 0.0161, 0.8583, 0.6837], ["Ta", 0.8383, 0.7612, 0.7799], ["O", 0.3417, 0.1793, 0.962], ["O", 0.3582, 0.6783, 0.637], ["O", 0.017, 0.0093, 0.9653], ["O", 0.4354, 0.0561, 0.729], ["Al", 0.7758, 0.0128, 0.9424], ["O", 0.7847, 0.8716, 0.7552], ["O", 0.9357, 0.3745, 0.9048], ["Al", 0.8144, 0.3471, 0.7057], ["Al", 0.6576, 0.0392, 0.6636], ["Ta", 0.0025, 0.2047, 0.6668], ["Al", 0.1999, 0.8966, 0.6742], ["Al", 0.0434, 0.3807, 0.7576], ["O", 0.3252, 0.2133, 0.6338], ["Al", 0.3949, 0.796, 0.8397], ["O", 0.676, 0.3624, 0.6352], ["O", 0.3656, 0.209, 0.8616], ["O", 0.9807, 0.9938, 0.6361], ["Ta", 0.8564, 0.8454, 0.6664], ["O", 0.6816, 0.8555, 0.9626], ["O", 0.4861, 0.5013, 0.9637], ["Al", 0.3217, 0.2287, 0.6709], ["O", 0.0091, 0.7532, 0.7728], ["O", 0.8466, 0.1658, 0.9641], ["O", 0.6921, 0.6779, 0.8088], ["O", 0.3711, 0.5484, 0.6922], ["Al", 0.4802, 0.9665, 0.9281], ["O", 0.5352, 0.5002, 0.8632], ["O", 0.1736, 0.8464, 0.6377], ["O", 0.3721, 0.8108, 0.9095], ["Al", 0.112, 0.0514, 0.8169], ["O", 0.7203, 0.4634, 0.8406], ["O", 0.8088, 0.499, 0.688], ["Ta", 0.343, 0.0463, 0.7708]]}, "structure_after_r2scan": {"lattice_angstrom": [[9.228, 5.328, 0.0], [-9.228, 5.328, 0.0], [0.0, 0.0, 45.621]], "sites_fractional": [["Si", 0.998, 0.5003, 0.6008], ["Si", 0.1688, 0.835, 0.6024], ["Si", 0.9969, 0.9977, 0.6], ["Si", 0.1583, 0.3284, 0.6001], ["Si", 0.333, 0.6656, 0.6008], ["Si", 0.331, 0.17, 0.6005], ["Si", 0.4974, 0.4986, 0.6006], ["Si", 0.6645, 0.8307, 0.6005], ["Si", 0.5018, 0.9995, 0.6024], ["Si", 0.6644, 0.334, 0.6], ["Si", 0.8334, 0.6675, 0.5991], ["Si", 0.828, 0.1633, 0.601], ["C", 0.1673, 0.6671, 0.588], ["C", 0.3347, 0.0017, 0.5884], ["C", 0.1618, 0.1642, 0.5865], ["C", 0.329, 0.4965, 0.5876], ["C", 0.4991, 0.8317, 0.5873], ["C", 0.4985, 0.3344, 0.5866], ["C", 0.6653, 0.6657, 0.587], ["C", 0.8301, 0.9977, 0.587], ["C", 0.6648, 0.1664, 0.5873], ["C", 0.8326, 0.5015, 0.586], ["C", 0.001, 0.8335, 0.5872], ["C", 0.9944, 0.3315, 0.587], ["Si", 0.167, 0.6669, 0.5461], ["Si", 0.334, 0.0003, 0.5464], ["Si", 0.1654, 0.1659, 0.5454], ["Si", 0.3323, 0.4991, 0.5457], ["Si", 0.4999, 0.8332, 0.5457], ["Si", 0.4998, 0.3337, 0.5455], ["Si", 0.6663, 0.6663, 0.5454], ["Si", 0.8324, 0.9995, 0.5455], ["Si", 0.6663, 0.1665, 0.5458], ["Si", 0.8333, 0.5003, 0.5452], ["Si", 0.0007, 0.8335, 0.5456], ["Si", 0.9984, 0.3328, 0.5456], ["C", 0.1667, 0.5, 0.5318], ["C", 0.3333, 0.8333, 0.5318], ["C", 0.1667, 1.0, 0.5318], ["C", 0.3333, 0.3333, 0.5318], ["C", 0.5, 0.6667, 0.5318], ["C", 0.5, 0.1667, 0.5318], ["C", 0.6667, 0.5, 0.5318], ["C", 0.8333, 0.8333, 0.5318], ["C", 0.6667, 1.0, 0.5318], ["C", 0.8333, 0.3333, 0.5318], ["C", 0.0, 0.6667, 0.5318], ["C", 0.0, 0.1667, 0.5318], ["Si", 0.1667, 0.5, 0.4903], ["Si", 0.3333, 0.8333, 0.4903], ["Si", 0.1667, 1.0, 0.4903], ["Si", 0.3333, 0.3333, 0.4903], ["Si", 0.5, 0.6667, 0.4903], ["Si", 0.5, 0.1667, 0.4903], ["Si", 0.6667, 0.5, 0.4903], ["Si", 0.8333, 0.8333, 0.4903], ["Si", 0.6667, 1.0, 0.4903], ["Si", 0.8333, 0.3333, 0.4903], ["Si", 0.0, 0.6667, 0.4903], ["Si", 0.0, 0.1667, 0.4903], ["C", 0.1667, 0.6667, 0.4765], ["C", 0.3333, 0.0, 0.4765], ["C", 0.1667, 0.1667, 0.4765], ["C", 0.3333, 0.5, 0.4765], ["C", 0.5, 0.8333, 0.4765], ["C", 0.5, 0.3333, 0.4765], ["C", 0.6667, 0.6667, 0.4765], ["C", 0.8333, 0.0, 0.4765], ["C", 0.6667, 0.1667, 0.4765], ["C", 0.8333, 0.5, 0.4765], ["C", 0.0, 0.8333, 0.4765], ["C", 0.0, 0.3333, 0.4765], ["Si", 0.1667, 0.6667, 0.4351], ["Si", 0.3333, 0.0, 0.4351], ["Si", 0.1667, 0.1667, 0.4351], ["Si", 0.3333, 0.5, 0.4351], ["Si", 0.5, 0.8333, 0.4351], ["Si", 0.5, 0.3333, 0.4351], ["Si", 0.6667, 0.6667, 0.4351], ["Si", 0.8333, 0.0, 0.4351], ["Si", 0.6667, 0.1667, 0.4351], ["Si", 0.8333, 0.5, 0.4351], ["Si", 0.0, 0.8333, 0.4351], ["Si", 0.0, 0.3333, 0.4351], ["C", 1.0, 0.5, 0.4214], ["C", 0.1667, 0.8333, 0.4214], ["C", 0.0, 0.0, 0.4214], ["C", 0.1667, 0.3333, 0.4214], ["C", 0.3333, 0.6667, 0.4214], ["C", 0.3333, 0.1667, 0.4214], ["C", 0.5, 0.5, 0.4214], ["C", 0.6667, 0.8333, 0.4214], ["C", 0.5, 1.0, 0.4214], ["C", 0.6667, 0.3333, 0.4214], ["C", 0.8333, 0.6667, 0.4214], ["C", 0.8333, 0.1667, 0.4214], ["Si", 1.0, 0.5, 0.3799], ["Si", 0.1667, 0.8333, 0.3799], ["Si", 0.0, 0.0, 0.3799], ["Si", 0.1667, 0.3333, 0.3799], ["Si", 0.3333, 0.6667, 0.3799], ["Si", 0.3333, 0.1667, 0.3799], ["Si", 0.5, 0.5, 0.3799], ["Si", 0.6667, 0.8333, 0.3799], ["Si", 0.5, 1.0, 0.3799], ["Si", 0.6667, 0.3333, 0.3799], ["Si", 0.8333, 0.6667, 0.3799], ["Si", 0.8333, 0.1667, 0.3799], ["C", 0.1667, 0.6667, 0.3661], ["C", 0.3333, 0.0, 0.3661], ["C", 0.1667, 0.1667, 0.3661], ["C", 0.3333, 0.5, 0.3661], ["C", 0.5, 0.8333, 0.3661], ["C", 0.5, 0.3333, 0.3661], ["C", 0.6667, 0.6667, 0.3661], ["C", 0.8333, 0.0, 0.3661], ["C", 0.6667, 0.1667, 0.3661], ["C", 0.8333, 0.5, 0.3661], ["C", 0.0, 0.8333, 0.3661], ["C", 0.0, 0.3333, 0.3661], ["H", 0.1667, 0.6667, 0.3427], ["H", 0.3333, 0.0, 0.3427], ["H", 0.1667, 0.1667, 0.3427], ["H", 0.3333, 0.5, 0.3427], ["H", 0.5, 0.8333, 0.3427], ["H", 0.5, 0.3333, 0.3427], ["H", 0.6667, 0.6667, 0.3427], ["H", 0.8333, 0.0, 0.3427], ["H", 0.6667, 0.1667, 0.3427], ["H", 0.8333, 0.5, 0.3427], ["H", 0.0, 0.8333, 0.3427], ["H", 0.0, 0.3333, 0.3427], ["Si", 0.9996, 0.4963, 0.0014], ["Si", 0.1691, 0.8345, 0.0009], ["Si", 0.0001, 0.0023, 0.0011], ["Si", 0.1704, 0.336, 0.9997], ["Si", 0.3345, 0.667, 0.0001], ["Si", 0.3332, 0.1653, 0.0002], ["Si", 0.5001, 0.5017, 0.9989], ["Si", 0.6687, 0.8336, 0.9994], ["Si", 0.5018, 0.0035, 0.9998], ["Si", 0.6697, 0.3363, 0.0002], ["Si", 0.8397, 0.6674, 0.9982], ["Si", 0.8355, 0.1665, 0.9997], ["C", 0.1666, 0.6658, 0.0136], ["C", 0.3355, 0.0012, 0.0141], ["C", 0.1689, 0.168, 0.0136], ["C", 0.3353, 0.5015, 0.0146], ["C", 0.5016, 0.8358, 0.0129], ["C", 0.5004, 0.3334, 0.0127], ["C", 0.6705, 0.6665, 0.0121], ["C", 0.8337, 0.0001, 0.0143], ["C", 0.6691, 0.1688, 0.0133], ["C", 0.8348, 0.501, 0.0139], ["C", 0.0013, 0.8349, 0.0136], ["C", 0.0019, 0.3317, 0.0138], ["Si", 0.1666, 0.6661, 0.0551], ["Si", 0.3338, 0.0003, 0.0553], ["Si", 0.1673, 0.1671, 0.0551], ["Si", 0.3335, 0.5002, 0.0552], ["Si", 0.5003, 0.8339, 0.0547], ["Si", 0.4997, 0.3332, 0.0547], ["Si", 0.6676, 0.6666, 0.0543], ["Si", 0.8332, 0.9999, 0.0552], ["Si", 0.6671, 0.1669, 0.0549], ["Si", 0.8332, 0.5003, 0.0552], ["Si", 0.9995, 0.8332, 0.055], ["Si", 0.0005, 0.3328, 0.0552], ["C", 0.1667, 0.5, 0.0689], ["C", 0.3333, 0.8333, 0.0689], ["C", 0.1667, 1.0, 0.0689], ["C", 0.3333, 0.3333, 0.0689], ["C", 0.5, 0.6667, 0.0689], ["C", 0.5, 0.1667, 0.0689], ["C", 0.6667, 0.5, 0.0689], ["C", 0.8333, 0.8333, 0.0689], ["C", 0.6667, 1.0, 0.0689], ["C", 0.8333, 0.3333, 0.0689], ["C", 0.0, 0.6667, 0.0689], ["C", 0.0, 0.1667, 0.0689], ["Si", 0.1667, 0.5, 0.1104], ["Si", 0.3333, 0.8333, 0.1104], ["Si", 0.1667, 1.0, 0.1104], ["Si", 0.3333, 0.3333, 0.1104], ["Si", 0.5, 0.6667, 0.1104], ["Si", 0.5, 0.1667, 0.1104], ["Si", 0.6667, 0.5, 0.1104], ["Si", 0.8333, 0.8333, 0.1104], ["Si", 0.6667, 1.0, 0.1104], ["Si", 0.8333, 0.3333, 0.1104], ["Si", 0.0, 0.6667, 0.1104], ["Si", 0.0, 0.1667, 0.1104], ["C", 0.1667, 0.6667, 0.1242], ["C", 0.3333, 0.0, 0.1242], ["C", 0.1667, 0.1667, 0.1242], ["C", 0.3333, 0.5, 0.1242], ["C", 0.5, 0.8333, 0.1242], ["C", 0.5, 0.3333, 0.1242], ["C", 0.6667, 0.6667, 0.1242], ["C", 0.8333, 0.0, 0.1242], ["C", 0.6667, 0.1667, 0.1242], ["C", 0.8333, 0.5, 0.1242], ["C", 0.0, 0.8333, 0.1242], ["C", 0.0, 0.3333, 0.1242], ["Si", 0.1667, 0.6667, 0.1656], ["Si", 0.3333, 0.0, 0.1656], ["Si", 0.1667, 0.1667, 0.1656], ["Si", 0.3333, 0.5, 0.1656], ["Si", 0.5, 0.8333, 0.1656], ["Si", 0.5, 0.3333, 0.1656], ["Si", 0.6667, 0.6667, 0.1656], ["Si", 0.8333, 0.0, 0.1656], ["Si", 0.6667, 0.1667, 0.1656], ["Si", 0.8333, 0.5, 0.1656], ["Si", 0.0, 0.8333, 0.1656], ["Si", 0.0, 0.3333, 0.1656], ["C", 1.0, 0.5, 0.1793], ["C", 0.1667, 0.8333, 0.1793], ["C", 0.0, 0.0, 0.1793], ["C", 0.1667, 0.3333, 0.1793], ["C", 0.3333, 0.6667, 0.1793], ["C", 0.3333, 0.1667, 0.1793], ["C", 0.5, 0.5, 0.1793], ["C", 0.6667, 0.8333, 0.1793], ["C", 0.5, 1.0, 0.1793], ["C", 0.6667, 0.3333, 0.1793], ["C", 0.8333, 0.6667, 0.1793], ["C", 0.8333, 0.1667, 0.1793], ["Si", 1.0, 0.5, 0.2208], ["Si", 0.1667, 0.8333, 0.2208], ["Si", 0.0, 0.0, 0.2208], ["Si", 0.1667, 0.3333, 0.2208], ["Si", 0.3333, 0.6667, 0.2208], ["Si", 0.3333, 0.1667, 0.2208], ["Si", 0.5, 0.5, 0.2208], ["Si", 0.6667, 0.8333, 0.2208], ["Si", 0.5, 1.0, 0.2208], ["Si", 0.6667, 0.3333, 0.2208], ["Si", 0.8333, 0.6667, 0.2208], ["Si", 0.8333, 0.1667, 0.2208], ["C", 0.1667, 0.6667, 0.2346], ["C", 0.3333, 0.0, 0.2346], ["C", 0.1667, 0.1667, 0.2346], ["C", 0.3333, 0.5, 0.2346], ["C", 0.5, 0.8333, 0.2346], ["C", 0.5, 0.3333, 0.2346], ["C", 0.6667, 0.6667, 0.2346], ["C", 0.8333, 0.0, 0.2346], ["C", 0.6667, 0.1667, 0.2346], ["C", 0.8333, 0.5, 0.2346], ["C", 0.0, 0.8333, 0.2346], ["C", 0.0, 0.3333, 0.2346], ["H", 0.1667, 0.6667, 0.258], ["H", 0.3333, 0.0, 0.258], ["H", 0.1667, 0.1667, 0.258], ["H", 0.3333, 0.5, 0.258], ["H", 0.5, 0.8333, 0.258], ["H", 0.5, 0.3333, 0.258], ["H", 0.6667, 0.6667, 0.258], ["H", 0.8333, 0.0, 0.258], ["H", 0.6667, 0.1667, 0.258], ["H", 0.8333, 0.5, 0.258], ["H", 0.0, 0.8333, 0.258], ["H", 0.0, 0.3333, 0.258], ["Al", 0.5017, 0.1913, 0.9412], ["Al", 0.5944, 0.6115, 0.8474], ["O", 0.5111, 0.4895, 0.7391], ["O", 0.8328, 0.9903, 0.6805], ["O", 0.2108, 0.6219, 0.8639], ["O", 0.6414, 0.3099, 0.7258], ["O", 0.2499, 0.3488, 0.8624], ["O", 0.681, 0.6633, 0.6849], ["O", 0.1714, 0.8409, 0.9654], ["O", 0.0721, 0.505, 0.7755], ["Al", 0.4132, 0.0245, 0.873], ["Al", 0.3401, 0.3329, 0.8972], ["O", 0.6812, 0.9525, 0.8092], ["O", 0.7839, 0.5139, 0.9026], ["O", 0.1573, 0.1802, 0.8104], ["O", 0.4895, 0.1192, 0.7912], ["O", 0.8848, 0.987, 0.9123], ["O", 0.3357, 0.6599, 0.9645], ["O", 0.4979, 0.5195, 0.6368], ["Ta", 0.4165, 0.8422, 0.7213], ["O", 0.45, 0.6444, 0.852], ["Al", 0.1932, 0.7206, 0.8939], ["O", 0.0397, 0.6288, 0.9177], ["O", 0.67, 0.2561, 0.9177], ["O", 0.3525, 0.6546, 0.7429], ["O", 0.2712, 0.1366, 0.7559], ["Ta", 0.754, 0.9669, 0.7718], ["O", 0.2608, 0.7865, 0.6963], ["O", 0.3394, 0.7198, 0.8042], ["Ta", 0.8539, 0.9486, 0.8741], ["Al", 0.1691, 0.0061, 0.8857], ["O", 0.8361, 0.6683, 0.6366], ["O", 0.9831, 0.5026, 0.6361], ["O", 0.1278, 0.3118, 0.6357], ["O", 0.7321, 0.7587, 0.8675], ["O", 0.9801, 0.4748, 0.9654], ["Al", 0.0266, 0.7558, 0.9416], ["O", 0.0808, 0.9066, 0.9187], ["O", 0.2214, 0.8787, 0.8743], ["O", 0.2578, 0.8125, 0.7557], ["Ta", 0.6269, 0.366, 0.8846], ["O", 0.669, 0.3384, 0.9637], ["O", 0.3275, 0.0566, 0.6832], ["O", 0.9489, 0.2921, 0.6887], ["O", 0.6029, 0.9387, 0.7481], ["Ta", 0.6485, 0.4859, 0.7128], ["O", 0.6652, 0.8206, 0.6381], ["O", 0.4721, 0.9313, 0.8483], ["Al", 0.3573, 0.4997, 0.7309], ["O", 0.1969, 0.1611, 0.908], ["O", 0.4778, 0.313, 0.9148], ["O", 0.3228, 0.4809, 0.9109], ["Al", 0.5033, 0.1647, 0.702], ["O", 0.7501, 0.4501, 0.7824], ["O", 0.5343, 0.8423, 0.687], ["O", 0.6566, 0.9984, 0.9179], ["O", 0.186, 0.3472, 0.9641], ["Ta", 0.6257, 0.3141, 0.8078], ["Al", 0.8298, 0.4983, 0.6497], ["Al", 0.653, 0.0593, 0.8354], ["O", 0.522, 0.9935, 0.6374], ["O", 0.8667, 0.6647, 0.9622], ["Al", 0.9179, 0.5267, 0.7609], ["O", 0.6553, 0.1467, 0.6881], ["O", 0.4832, 0.3248, 0.6893], ["O", 0.0352, 0.986, 0.8563], ["Al", 0.244, 0.6599, 0.7737], ["O", 0.1978, 0.9503, 0.8037], ["O", 0.4251, 0.3291, 0.8061], ["Ta", 0.4841, 0.6523, 0.6627], ["O", 0.7845, 0.0755, 0.8636], ["O", 0.1569, 0.1936, 0.6854], ["O", 0.612, 0.1728, 0.8687], ["O", 0.8084, 0.5959, 0.7393], ["O", 0.9156, 0.1525, 0.7646], ["O", 0.9007, 0.8933, 0.7988], ["Al", 0.2734, 0.2676, 0.779], ["Al", 0.7371, 0.1585, 0.8963], ["O", 0.2142, 0.3663, 0.7551], ["Ta", 0.8633, 0.4271, 0.932], ["Al", 0.3345, 0.5077, 0.9495], ["Al", 0.3042, 0.2615, 0.8373], ["O", 0.4989, 0.0216, 0.9633], ["O", 0.8203, 0.1411, 0.6376], ["Al", 0.2998, 0.5274, 0.8749], ["O", 0.731, 0.2245, 0.8161], ["O", 0.4179, 0.0425, 0.9127], ["Al", 0.1545, 0.0688, 0.9422], ["O", 0.9083, 0.3844, 0.7371], ["O", 0.0116, 0.8415, 0.6841], ["Ta", 0.8009, 0.6947, 0.781], ["O", 0.3283, 0.1528, 0.9625], ["O", 0.3531, 0.6654, 0.6373], ["O", 0.0019, 0.0146, 0.9647], ["O", 0.4346, 0.0278, 0.7306], ["Al", 0.7911, 0.9998, 0.9444], ["O", 0.7468, 0.7986, 0.7546], ["O", 0.9104, 0.3172, 0.9071], ["Al", 0.8036, 0.3153, 0.7042], ["Al", 0.6574, 0.0165, 0.6626], ["Ta", 0.0013, 0.1873, 0.6654], ["Al", 0.1948, 0.8773, 0.6743], ["Al", 0.0246, 0.3376, 0.7569], ["O", 0.3244, 0.195, 0.6346], ["Al", 0.3664, 0.7439, 0.8401], ["O", 0.675, 0.3536, 0.6351], ["O", 0.3376, 0.1451, 0.8609], ["O", 0.9796, 0.9879, 0.6366], ["Ta", 0.8537, 0.83, 0.6661], ["O", 0.6781, 0.8464, 0.964], ["O", 0.4848, 0.5021, 0.9636], ["Al", 0.3173, 0.2089, 0.6713], ["O", 0.9743, 0.6932, 0.7819], ["O", 0.8347, 0.158, 0.9639], ["O", 0.6648, 0.6258, 0.8119], ["O", 0.3686, 0.5318, 0.6928], ["Al", 0.4688, 0.9189, 0.9299], ["O", 0.5134, 0.4568, 0.8717], ["O", 0.1709, 0.8375, 0.6376], ["O", 0.3572, 0.7677, 0.91], ["Al", 0.0668, 0.9889, 0.8159], ["O", 0.6799, 0.4164, 0.8432], ["O", 0.8075, 0.4741, 0.6872], ["Ta", 0.32, 0.0047, 0.7711]]}, "definitions": "The barrier for holes is the channel's valence edge less the insulator's, and that for electrons is the insulator's conduction edge less the channel's. By our own rule, the glass's valence edge passes over one filled level for every 20 anions, which in oxides usually puts it 0.2 to 0.7 eV under the highest, and with nitrogen can put it further. Its conduction edge passes over up to as many empty levels that are spread over fewer than ten atoms.", "run_times": ["r²SCAN and HSE06 on the channel's crystal (8 atoms): 8 s on 16 vCPUs (Intel Xeon).", "melt, quench and vibrations of the glass with PET-MAD, 6 runs (112 atoms): 2,034 to 2,178 s each on 4 vCPUs (AMD EPYC).", "r²SCAN relaxation of the glass in the DFT code, 6 runs (112 atoms): 104 to 454 s each on 16 vCPUs (AMD EPYC, Intel Xeon).", "levels of the glass in the DFT code, once with HSE06 and twice with dielectric-dependent PBE0, 6 runs (112 atoms): 170 to 621 s each on 16 vCPUs (AMD EPYC, Intel Xeon).", "melt and quench of the insulator on the channel with PET-MAD, 10 runs (292 atoms): 1,014 to 2,897 s each on 16 vCPUs (AMD EPYC, Intel Xeon).", "r²SCAN relaxation of the stack in the DFT code, 10 runs (388 atoms): 188 to 402 s each on 16 vCPUs (AMD EPYC, Intel Xeon)."]}